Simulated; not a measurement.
{"formula": "C3H6AgClN4", "space_group": "Pnma", "property": "refractive index and optical absorption", "method": {"name": "r²SCAN+rVV10 by independent particles, moved to HSE06's gap, without excitons, local fields, phonons or spin–orbit coupling", "program": "dft", "known_error": "In our tests on 54 crystals with direct gaps over 1.2 eV, it missed the refractive index measured below the gap by 3% on average, while Abbe numbers were about a quarter too high, and absorption near the edge was often only half the measured."}, "notes": ["Local fields would lower the index and the absorption most for light polarised perpendicular to its chains.", "The onsets share the error of HSE06's gap. In our tests on 80 compounds of Cu or Ag, HSE06 missed the measured gap by 0.35 eV on average, and was usually too narrow.", "Coordinates of k are in the reciprocal axes of the conventional cell.", "The remaining notes are on the crystal's structure and ground state.", "r²SCAN+rVV10 puts Cu's and Ag's filled d levels too high, so such a compound's gap is typically 0.6 to 1.1 eV too narrow, and can close."], "structure": {"cell": {"a": 6.886, "b": 6.206, "c": 15.028}, "sites": [["Ag", "4c", 0.0083, 0.25, 0.1577], ["C", "4c", 0.0241, 0.25, 0.0195], ["C", "4c", 0.1691, 0.25, 0.5289], ["C", "4c", 0.2639, 0.25, 0.8119], ["N", "4c", 0.1317, 0.25, 0.8869], ["N", "4c", 0.1887, 0.25, 0.9716], ["N", "4c", 0.378, 0.25, 0.5422], ["N", "4c", 0.4453, 0.25, 0.6246], ["H", "4c", 0.1415, 0.25, 0.4576], ["H", "4c", 0.1772, 0.25, 0.7517], ["H", "8d", 0.1087, 0.1054, 0.5593], ["H", "8d", 0.1471, 0.6045, 0.3149], ["Cl", "4c", 0.4265, 0.25, 0.1886]], "relaxed_in": "r²SCAN+rVV10", "starting_structure": "a measured one from the Crystallography Open Database"}, "values": {"refractive_index_at_long_wavelengths": 1.77, "electronic_permittivity": 3.15, "refractive_index_at_589_nm": 1.81, "refractive_index_at_589_nm_by_polarisation": {"along a": 1.88, "along b": 1.67, "along c": 1.88}, "birefringence_at_long_wavelengths": 0.201, "birefringence_at_589_nm": 0.212, "abbe_number": 32, "onset_of_direct_absorption_at_1_per_μm_eV": 3.73, "onset_above_band_gap_eV": 0.07, "onset_of_direct_absorption_at_10_per_μm_eV": 5.05, "direct_absorption_at_589_nm_per_μm": 0, "efficiency_of_an_ideal_solar_cell_0.5_μm_thick_by_direct_absorption_percent": 0.4}, "ground_state": {"method": "r²SCAN+rVV10", "program": "dft", "energy_above_hull_meV_per_atom": 354, "magnetic_order": "none"}, "notes_on_the_results": {"notes": ["Every transition is moved up by 1.07 eV, which makes the least direct gap 3.73 eV, as in HSE06. The band gap in HSE06 is 3.66 eV, and without phonons nothing is absorbed between the two.", "The transition across r²SCAN+rVV10's least direct gap, at a point near k = (0, 0.4, 0), is weak: its Kane energy 2|p|²/m is 0.07 eV, as a mean over polarisations (0.21 along a, 0.01 along b and 0.00 along c). That is summed over the 2 transitions within about 0.03 eV of the lowest. The first transition at that point whose mean Kane energy is 1 eV or more lies 2.70 eV higher.", "Some polarisation reaches 1 per μm at 3.73 eV, and at 3.92 eV all of them do, a spread of 0.19 eV. By axis, it is first reached at 3.73 eV along a, 3.78 eV along b and 3.92 eV along c.", "Up to 11 eV, the mean ε₂, smoothed by 0.1 eV, has peaks of 1.3 at 5.2 eV, 3.5 at 6.4 eV, 4.0 at 7.4 eV and 3.5 at 8.7 eV."]}, "run_times": {"this_property": ["HSE06 single point with band energies (60 atoms, 18 k-points, bands at 8 k-points): 33 s on 32 vCPUs (AMD EPYC).", "r²SCAN+rVV10 single point with independent-particle optics (60 atoms, 24 k-points, 279 bands, k·p interpolation between the k-points): 43 s on 16 vCPUs (AMD EPYC).", "r²SCAN+rVV10 single point with independent-particle optics (60 atoms, 24 k-points, 1 k-point for the optics, 86 empty bands): 37 s on 16 vCPUs (AMD EPYC).", "Together these used 39 vCPU-minutes."]}}